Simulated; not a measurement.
{"material": "amorphous SiO₂/largely crystalline HfO₂ with an oxide layer of 50% La and 50% Zr", "family": "dipole layers between amorphous silica and largely crystalline hafnia", "design": {"dopant": "Zr", "codopant": "La", "share": 50}, "added_cations_1e14_per_cm2": {"La": 3.63, "Zr": 3.63}, "method": "Learned potentials made this structure. NEP89 quenched the two films, and PET-MAD relaxed them, and then, with every mass set to 25 u, melted the middle of the stack at 5000 K, held it at 3200 K for 4.5 ps, cooled it to 1400 K in 9 ps and then to 100 K, and relaxed it. r²SCAN at 500 eV (PAW, Γ point, dipole correction) then relaxed it for up to 12 steps, towards 0.12 eV/Å. Atoms tagged 0 stayed where the potentials put them, and those tagged 2 moved as one body. The undoped stacks' and crystalline oxides' values were calculated beforehand in the DFT code, with the same PAW files. A threshold shift is the vacuum step of a blank, which is the same stack with a layer of HfO₂, less this stack's.", "check_against_measurements": "This method missed its check: for six elements, differences between mean shifts were 0.32 V off, where 0.25 was allowed and predicting no change gives 0.44. That supports a large change's direction, and not its size. The other quantities are unchecked. No measured shift was compared for Zr.", "limits": "There is no silicon channel, gate metal or fixed charge, and the layer was put at the interface by hand. The potentials have no explicit long-range electrostatics. PET-MAD's energies favour large dipoles more than r²SCAN's do, so it probably exaggerates differences between layers. The slab's free faces can set its gap. The melt's height is fixed by an assumed volume for each oxide, which the added thickness mostly repeats.", "note": "This is one small glass. Its step scatters from glass to glass by 0.6 to 1.2 V, depending on the layer, so only the mean of many is a prediction. A state's shares are as the DFT code divides it among the atoms, and another division would give other shares.", "zero_of_the_shifts": "The blank only adds HfO₂ to HfO₂, which should shift nothing, yet its vacuum step lies 0.26 ± 0.05 V from that of the stack with no layer, for an unknown cause. So the zero of these shifts is unsure by about that much, and those from the blank were mostly more negative than the measured ones.", "threshold_shift_of_all_cells_V": {"mean": -0.437, "standard_error": 0.067, "cells": 128, "mean_from_the_stack_with_no_layer": -0.173}, "r2SCAN": {"vacuum_step_hafnia_less_silica_eV": -0.152, "slab_gap_eV": 4.093, "highest_filled_state_shares": {"O": 0.95, "Si": 0.0, "Hf": 0.04, "La": 0.0, "Zr": 0.0}, "lowest_empty_state_shares": {"O": 0.42, "Si": 0.06, "Hf": 0.05, "La": 0.24, "Zr": 0.22}, "threshold_shift_V": -1.776, "largest_force_left_eV_per_angstrom": 0.106, "dopants": {"La": {"effective_coordination_number": 4.66, "oxygen_bond_angstrom": 2.38, "share_of_its_oxygens_on_Si": 0.55, "share_of_its_oxygens_on_Hf": 0.45}, "Zr": {"effective_coordination_number": 5.11, "oxygen_bond_angstrom": 2.076, "share_of_its_oxygens_on_Si": 0.24, "share_of_its_oxygens_on_Hf": 0.67}}, "Si_O_Si_bridges": 41, "oxygens_on_one_Si": 14, "O_O_bonds": 0}, "structure_from_the_learned_potentials": {"cell_angstrom": [10.5, 10.5, 29.0], "elements": "O O O O Si O O Si Si Si O O Si O O O O Si Si O O O O O Si Si O Si O O O O O Si Si Si O Si Si Si Si O O O O O O Si O O O O O O O O O O Si Si Si O O Si O O Si O O O Si O O O O O Hf O O Hf O O O O Hf O O O O O O O Hf O Hf O Hf O O Hf O O Hf Hf Hf Hf O Hf Hf O O Hf O O Hf O O O O O O Hf Hf O Hf O O O O O Hf Hf Hf O O Hf O Hf O O Hf O O O La O O O O O O O O O Zr O O La O Zr Zr O La La Zr O", "tags": "1011010000011000100100010110010101111111100011011001010111101110100100012111122221221221111122111222111211122112121221212111211212122222122112221111111111111111111111", "positions_angstrom": [[2.927, 7.728, 9.363], [8.428, 9.501, 7.237], [1.141, 2.913, 9.482], [8.552, 4.347, 15.678], [6.46, 1.243, 5.76], [0.36, 9.254, 12.279], [7.334, 5.438, 5.477], [0.918, 10.482, 6.274], [5.293, 10.36, 8.005], [8.407, 6.592, 5.936], [3.147, 2.494, 5.843], [9.846, 4.388, 10.838], [10.146, 8.435, 13.544], [2.041, 4.934, 5.814], [6.105, 4.55, 7.727], [6.341, 0.931, 7.353], [4.704, 9.906, 9.534], [0.314, 2.493, 8.087], [7.405, 8.448, 7.932], [1.497, 10.227, 9.972], [0.814, 1.424, 6.997], [8.409, 8.034, 5.105], [5.873, 8.886, 7.544], [4.758, 5.217, 9.953], [0.693, 5.272, 6.681], [7.034, 8.545, 14.297], [5.779, 1.655, 11.964], [3.574, 0.929, 5.888], [9.287, 2.164, 8.48], [5.214, 2.692, 9.487], [3.861, 0.274, 7.364], [5.752, 1.409, 16.058], [2.281, 0.068, 5.376], [0.438, 9.459, 9.033], [3.952, 8.666, 10.3], [9.169, 3.248, 14.67], [6.941, 5.942, 11.379], [1.583, 6.835, 9.29], [8.846, 1.135, 9.682], [8.83, 3.276, 11.516], [1.637, 10.019, 11.588], [7.872, 6.982, 7.428], [10.147, 10.115, 5.326], [5.003, 0.852, 5.09], [4.578, 6.834, 16.175], [0.333, 7.897, 9.596], [0.218, 3.897, 7.346], [6.323, 2.166, 10.568], [1.747, 0.923, 12.296], [9.927, 5.966, 5.91], [1.153, 6.205, 7.909], [7.359, 8.472, 15.938], [7.592, 0.254, 5.1], [3.005, 9.101, 11.603], [3.555, 4.084, 7.854], [7.242, 1.005, 9.822], [4.978, 7.616, 10.95], [9.392, 1.792, 11.088], [0.965, 4.03, 10.681], [6.264, 4.364, 6.095], [5.362, 6.048, 11.242], [9.57, 10.219, 9.421], [1.567, 5.595, 10.375], [4.898, 4.13, 8.768], [10.452, 6.898, 13.121], [6.743, 2.852, 5.646], [3.355, 4.049, 6.228], [1.6, 3.718, 12.134], [0.94, 9.397, 7.478], [4.732, 4.597, 5.54], [8.635, 9.6, 5.627], [7.608, 8.366, 9.518], [4.626, 9.573, 22.094], [6.176, 7.019, 18.579], [3.214, 5.737, 18.244], [4.337, 9.626, 16.103], [10.044, 4.307, 18.292], [7.395, 0.826, 23.854], [2.097, 9.571, 21.888], [0.855, 2.573, 23.476], [7.395, 7.829, 23.866], [0.658, 2.548, 18.203], [7.395, 4.322, 23.86], [4.952, 4.327, 23.903], [4.646, 4.212, 18.581], [4.951, 7.821, 23.905], [4.63, 2.575, 22.089], [0.882, 4.587, 19.744], [8.762, 5.912, 18.199], [0.69, 5.46, 16.994], [6.212, 4.444, 19.8], [5.961, 2.321, 18.409], [6.1, 2.574, 23.483], [9.873, 9.572, 22.097], [5.691, 1.442, 13.968], [3.285, 7.855, 20.245], [6.958, 3.023, 16.457], [4.953, 0.826, 23.905], [7.346, 6.082, 21.905], [6.098, 9.573, 23.486], [8.708, 4.243, 20.191], [8.568, 7.819, 20.277], [4.524, 0.769, 17.584], [0.85, 6.074, 23.479], [2.08, 2.59, 19.688], [2.258, 9.604, 19.668], [8.464, 0.871, 20.201], [3.512, 7.823, 22.374], [6.094, 6.074, 23.486], [8.488, 2.835, 17.945], [4.581, 5.564, 12.598], [8.759, 7.825, 22.387], [0.269, 2.964, 14.833], [7.345, 9.575, 21.901], [1.958, 6.353, 19.797], [4.629, 6.075, 22.086], [10.207, 4.327, 23.907], [5.614, 4.512, 16.757], [2.148, 7.826, 23.852], [2.451, 7.595, 14.656], [9.875, 6.077, 22.093], [7.481, 6.132, 19.728], [7.468, 2.643, 19.756], [3.437, 2.622, 18.149], [3.515, 4.324, 22.371], [1.593, 0.647, 15.203], [2.583, 10.377, 17.774], [2.102, 2.576, 21.888], [0.755, 7.986, 19.596], [2.148, 4.32, 23.845], [5.7, 8.272, 17.125], [3.517, 0.824, 22.371], [8.763, 4.326, 22.386], [10.208, 0.825, 23.906], [9.878, 2.577, 22.093], [0.853, 9.571, 23.478], [3.373, 4.168, 20.258], [8.765, 0.825, 22.383], [2.148, 0.821, 23.842], [3.227, 0.876, 20.217], [2.56, 6.225, 16.379], [2.099, 6.08, 21.892], [10.206, 7.822, 23.91], [7.35, 2.579, 21.899], [8.641, 7.204, 11.086], [0.021, 8.952, 15.011], [5.515, 9.827, 18.393], [7.38, 3.392, 10.826], [8.842, 3.481, 13.092], [8.414, 1.878, 15.236], [3.805, 1.858, 14.067], [6.306, 9.94, 13.92], [8.476, 8.528, 13.368], [9.401, 9.596, 17.777], [2.393, 9.335, 15.79], [1.705, 7.95, 17.081], [3.184, 4.975, 14.831], [2.25, 6.123, 12.941], [6.339, 7.077, 14.07], [5.266, 5.392, 14.704], [9.475, 9.608, 19.735], [0.624, 0.241, 19.782], [9.742, 7.479, 16.808], [10.269, 1.038, 16.729], [1.913, 2.138, 13.8], [6.149, 3.48, 14.447]]}, "structure_after_r2SCAN": {"cell_angstrom": [10.5, 10.5, 29.0], "elements": "O O O O Si O O Si Si Si O O Si O O O O Si Si O O O O O Si Si O Si O O O O O Si Si Si O Si Si Si Si O O O O O O Si O O O O O O O O O O Si Si Si O O Si O O Si O O O Si O O O O O Hf O O Hf O O O O Hf O O O O O O O Hf O Hf O Hf O O Hf O O Hf Hf Hf Hf O Hf Hf O O Hf O O Hf O O O O O O Hf Hf O Hf O O O O O Hf Hf Hf O O Hf O Hf O O Hf O O O La O O O O O O O O O Zr O O La O Zr Zr O La La Zr O", "tags": "1011010000011000100100010110010101111111100011011001010111101110100100012111122221221221111122111222111211122112121221212111211212122222122112221111111111111111111111", "positions_angstrom": [[3.029, 7.773, 9.203], [8.428, 9.501, 7.237], [1.218, 2.923, 9.428], [8.764, 4.651, 15.431], [6.46, 1.243, 5.76], [0.518, 9.662, 12.206], [7.334, 5.438, 5.477], [0.918, 10.482, 6.274], [5.293, 10.36, 8.005], [8.407, 6.592, 5.936], [3.147, 2.494, 5.843], [9.962, 4.47, 10.625], [10.342, 8.732, 13.385], [2.041, 4.934, 5.814], [6.105, 4.55, 7.727], [6.341, 0.931, 7.353], [4.756, 9.975, 9.534], [0.314, 2.493, 8.087], [7.405, 8.448, 7.932], [1.627, 10.355, 9.854], [0.814, 1.424, 6.997], [8.409, 8.034, 5.105], [5.873, 8.886, 7.544], [4.751, 5.217, 9.935], [0.693, 5.272, 6.681], [7.233, 8.812, 14.116], [5.852, 1.863, 11.91], [3.574, 0.929, 5.888], [9.287, 2.164, 8.48], [5.242, 2.683, 9.428], [3.861, 0.274, 7.364], [6.082, 1.668, 15.95], [2.281, 0.068, 5.376], [0.519, 9.515, 9.049], [4.028, 8.674, 10.198], [9.362, 3.54, 14.428], [7.045, 5.925, 11.179], [1.669, 6.896, 9.228], [8.891, 1.147, 9.708], [8.918, 3.41, 11.335], [1.862, 10.207, 11.468], [7.872, 6.982, 7.428], [10.147, 10.115, 5.326], [5.003, 0.852, 5.09], [4.82, 7.183, 15.937], [0.46, 7.963, 9.635], [0.218, 3.897, 7.346], [6.402, 2.23, 10.483], [2.279, 1.09, 12.1], [9.927, 5.966, 5.91], [1.153, 6.205, 7.909], [7.538, 8.743, 15.753], [7.592, 0.254, 5.1], [3.055, 9.059, 11.482], [3.555, 4.084, 7.854], [7.289, 0.991, 9.841], [5.092, 7.647, 10.793], [9.453, 1.874, 11.074], [1.08, 4.114, 10.562], [6.264, 4.364, 6.095], [5.472, 6.091, 11.122], [9.642, 10.239, 9.465], [1.727, 5.657, 10.296], [4.898, 4.13, 8.768], [10.649, 7.214, 12.889], [6.743, 2.852, 5.646], [3.355, 4.049, 6.228], [1.716, 3.832, 12.011], [0.94, 9.397, 7.478], [4.732, 4.597, 5.54], [8.635, 9.6, 5.627], [7.629, 8.428, 9.507], [4.892, 9.94, 21.825], [6.388, 7.38, 18.374], [3.479, 6.086, 18.031], [4.554, 9.993, 15.866], [10.278, 4.646, 18.09], [7.661, 1.194, 23.585], [2.363, 9.939, 21.619], [1.121, 2.941, 23.208], [7.661, 8.197, 23.597], [0.896, 2.921, 17.939], [7.66, 4.69, 23.591], [5.218, 4.695, 23.634], [4.898, 4.56, 18.372], [5.217, 8.189, 23.636], [4.896, 2.943, 21.82], [1.148, 4.944, 19.503], [8.948, 6.213, 17.925], [0.924, 5.843, 16.813], [6.486, 4.806, 19.56], [6.163, 2.67, 18.238], [6.366, 2.941, 23.214], [10.139, 9.94, 21.828], [5.861, 1.68, 13.898], [3.523, 8.219, 19.965], [7.2, 3.351, 16.256], [5.219, 1.193, 23.636], [7.612, 6.45, 21.636], [6.364, 9.94, 23.217], [8.982, 4.594, 19.938], [8.828, 8.176, 19.992], [4.728, 1.13, 17.407], [1.116, 6.441, 23.21], [2.32, 2.94, 19.417], [2.499, 9.97, 19.397], [8.728, 1.247, 19.947], [3.778, 8.191, 22.105], [6.36, 6.442, 23.217], [8.726, 3.172, 17.715], [4.733, 5.717, 12.517], [9.025, 8.193, 22.118], [0.462, 3.259, 14.556], [7.61, 9.942, 21.632], [2.194, 6.731, 19.545], [4.895, 6.443, 21.817], [10.473, 4.695, 23.638], [5.873, 4.856, 16.552], [2.414, 8.194, 23.583], [2.627, 7.876, 14.461], [10.141, 6.445, 21.824], [7.719, 6.498, 19.478], [7.709, 3.003, 19.522], [3.658, 3.004, 17.876], [3.781, 4.692, 22.102], [1.698, 0.888, 14.944], [2.766, 10.777, 17.498], [2.368, 2.944, 21.619], [0.974, 8.367, 19.352], [2.414, 4.688, 23.576], [5.881, 8.617, 16.932], [3.783, 1.191, 22.102], [9.029, 4.693, 22.117], [10.474, 1.193, 23.637], [10.143, 2.945, 21.824], [1.119, 9.939, 23.209], [3.635, 4.506, 20.009], [9.031, 1.192, 22.114], [2.414, 1.189, 23.573], [3.508, 1.23, 19.916], [2.799, 6.558, 16.193], [2.365, 6.448, 21.623], [10.472, 8.189, 23.641], [7.616, 2.947, 21.63], [8.666, 7.328, 11.117], [0.226, 9.178, 14.868], [5.633, 10.147, 18.228], [7.487, 3.448, 10.602], [8.942, 3.796, 12.876], [8.613, 2.176, 14.999], [3.989, 2.129, 14.124], [6.488, 10.189, 13.741], [8.681, 8.829, 13.217], [9.602, 9.982, 17.571], [2.623, 9.655, 15.57], [2.036, 8.306, 16.938], [3.401, 5.256, 14.712], [2.393, 6.308, 12.828], [6.6, 7.336, 13.795], [5.492, 5.663, 14.543], [9.726, 9.988, 19.527], [0.884, 0.635, 19.533], [9.991, 7.845, 16.705], [10.463, 1.382, 16.51], [2.136, 2.354, 13.614], [6.33, 3.73, 14.29]]}, "run_times": ["melt and quench of 2 cells with the learned potential PET-MAD, 64 runs (166 atoms): 2,901 to 5,282 s each on 4 vCPUs (AMD EPYC, Intel Xeon).", "r²SCAN relaxation, 128 runs (166 atoms): 140 to 1,942 s each on 16 vCPUs (AMD EPYC, Intel Xeon).", "HSE06 single point, 4 runs (166 atoms): 425 to 568 s each on 16 vCPUs (AMD EPYC)."]}